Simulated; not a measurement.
{"formula": "Ba4RhP", "space_group": "C2/m", "property": "relaxed structure and formation energy", "method": {"name": "r²SCAN+rVV10", "program": "dft", "known_error": "On layered crystals in our tests, it missed measured formation enthalpies by 0.08 eV per atom and volumes by 1.9% on average. Its competing phases and elements may have used any of our builds. Put on one zero, their energies agreed within 0.13 meV per atom in nine of ten, but about one magnetic run in fifty ended in another state."}, "notes": ["A learned potential took the relaxation's first steps, and DFT finished it. No distortion of lower symmetry was looked for, except any that an order of spins or orbitals brings, so the crystal may be unstable against one.", "In our tests the cohesive energies of 22 transition metals missed by 0.4 eV per atom on average, and a compound carries its elements' errors in proportion.", "A label such as Ba1 counts that element's sites, in the structure's order.", "The formation energy is relative to bcc Ba, fcc Rh and black P (measured enthalpies usually start from red P or else from white P, which lies higher).", "Our list of phases has no other structure of this formula, so none was compared."], "caution": "Some of these results are doubtful; see the notes after them.", "structure": {"cell": {"a": 15.468, "b": 4.54, "c": 7.937, "beta": 99.48}, "sites": [["Ba", "4i", 0.1075, 0, 0.3555], ["Ba", "4i", 0.3922, 0, 0.1302], ["Rh", "2a", 0, 0, 0], ["P", "2d", 0, 0.5, 0.5]], "relaxed_in": "r²SCAN+rVV10", "before_relaxation": {"source": "a calculated one from the Alexandria database", "space_group": "C2/m", "cell": {"a": 15.735, "b": 4.613, "c": 8.065, "beta": 99.58}, "sites": [["Ba", "4i", 0.1053, 0, 0.3572], ["Ba", "4i", 0.3926, 0, 0.132], ["Rh", "2a", 0, 0, 0], ["P", "2d", 0, 0.5, 0.5]]}}, "values": {"formation_energy_eV_per_atom": -0.597, "energy_above_hull_meV_per_atom": 44, "cohesive_energy_eV_per_atom": 3.64, "band_gap_eV": 0.0, "states_at_fermi_level_per_eV_per_atom": 0.18, "unenhanced_sommerfeld_coefficient_mJ_per_K2_per_mol_of_atoms": 0.42, "density_g_per_cm3": 4.13, "volume_Å3_per_atom": 45.81, "magnetic_order": "antiferromagnetic", "kind_of_order_is_decided_in_this_method": true, "net_moment_μB_per_formula_unit": 0.0, "dimensions_of_bonding": 2, "is_polar": false, "nearest_neighbours_Å": {"Ba–Rh": 3.03, "Ba–P": 3.13}, "neighbours": {"Ba1": "1 Rh at 3.03 Å and 2 P at 3.14 Å", "Ba2": "2 Rh at 3.09 Å and 1 P at 3.13 Å", "Rh": "6 Ba (2 at 3.03 and 4 at 3.09 Å) [octahedron, angles 86 to 94°]", "P": "6 Ba (2 at 3.13 and 4 at 3.14 Å) [PBa₆ octahedron, angles 84 to 96°]"}, "lowest_mixture_of_other_formulas": [{"formula": "Ba3Rh", "space_group": "C2/m", "share_of_atoms": 0.545, "formation_energy_eV_per_atom": -0.191, "structure_is_by_analogy": true}, {"formula": "Ba5P3", "space_group": "P6_3/mcm", "share_of_atoms": 0.364, "formation_energy_eV_per_atom": -1.191, "structure_is_by_analogy": true}, {"formula": "BaRhP", "space_group": "P2_13", "share_of_atoms": 0.091, "formation_energy_eV_per_atom": -1.136, "structure_is_by_analogy": true}], "energy_above_that_mixture_meV_per_atom": 44}, "notes_on_the_results": {"notes": ["The hull is built from a list of measured and predicted phases of these elements, in the same method. Most of those were relaxed by a learned potential and then loosely by DFT, which in a few left the potential's cell as it was. Unlike the crystal, the competing phases and elements weren't searched for opposed orders of spins that no one atom holds, which could lower some of them.", "The states at the Fermi level are averaged over about 0.1 eV. Its bands overlap so little that this average may be what gives it most of them, so they and the Sommerfeld coefficient are only rough.", "The strongest bonds, judged by their lengths, form layers, and the shortest contact between those is Ba–Ba at 5.02 Å.", "Each spin is spread over several atoms or lies between them. The spin density's absolute value adds up to 1.27 μB per formula unit, and the moments within atomic spheres, without their signs, to 0.02. The state that counts as parallel spins has a net moment of 1.29 μB per formula unit. DFT often gives a metal weak moments that the real one lacks, so this one's may not be real.", "In its magnetic order, a distortion strains the crystal by up to 0.3% and shifts atoms by up to 0.01 Å, which is averaged out in the structure that is given.", "It has no gap, as the valence and conduction bands overlap, by at least 0.09 eV."]}, "run_times": {"relaxation_and_ground_state": ["The learned potential PET-MAD, first guess at the structure, which DFT may not use (6 atoms): 12 s on 4 vCPUs (AMD EPYC).", "r²SCAN+rVV10 single point, 2 runs (6 atoms): 11 s (36 k-points, spin-polarised) and 11 s (128 k-points, light settings) on 4 vCPUs.", "r²SCAN+rVV10 single point, 6 runs (spin-polarised, light settings): from 7 s (6 atoms, 128 k-points) to 40 s (12 atoms, 64 k-points) on 16 vCPUs (AMD EPYC), summing to 1.9 min.", "r²SCAN+rVV10 relaxation, 4 runs (6 atoms): from 18 s (128 k-points, 6 steps) to 40 s (384 k-points, spin-polarised, 4 steps) on 16 vCPUs (AMD EPYC), summing to 1.7 min.", "r²SCAN+rVV10 single point, 18 runs (spin-polarised, light settings): from 13 s to 1.9 min (both of those: 12 atoms, 36 k-points) on 4 vCPUs (Intel Xeon), summing to 12 min.", "r²SCAN+rVV10 single point, 4 runs (12 atoms, 192 k-points, spin-polarised): 40 s to 2.5 min each on 16 vCPUs (Intel Xeon), summing to 5.5 min.", "r²SCAN+rVV10 relaxation (12 atoms, 192 k-points, spin-polarised, 4 steps): 2.5 min on 16 vCPUs (Intel Xeon).", "r²SCAN+rVV10 single point with band energies, 3 runs (12 atoms, 192 k-points, spin-polarised): from 3.6 min (bands at 30 k-points) to 5.7 min (bands at 52 k-points) on 16 vCPUs (Intel Xeon), summing to 13 min.", "Together these used 7.5 vCPU-hours."]}}